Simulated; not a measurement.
{"formula": "Zr2Ni2Sn", "space_group": "P4/mbm", "property": "phonon spectrum", "method": {"name": "harmonic phonons by finite displacements in r²SCAN", "program": "Our DFT code for the forces and phonopy 4.13 for the interpolation, with our own scripts for the force constants and sums", "known_error": "In our tests of r²SCAN, 11 of 136 crystals with a measured structure had an imaginary mode, and in 7 crystals whose lowest mode was at 20i to 73i cm⁻¹, VASP's lay within 9 cm⁻¹ of it."}, "notes": ["The force constants are from frozen waves at 7 distinct wavevectors, on a superlattice that is at least 13 Å across.", "The electrons are smeared by 0.15 eV, which weakens any anomaly that comes from the Fermi surface.", "The zone's boundary is listed only where a wave doubles the cell.", "In a metal an imaginary mode can depend on the functional: in our test on a compound without moments, one of about 70i cm⁻¹ in r²SCAN was a real 75 in PBEsol.", "The k-points can move a metal's low modes far: in our tests a denser mesh raised one by half in one metal, and made a large imaginary one real in another.", "The dispersion's lines are in the reciprocal axes of the conventional cell, and run from Γ up to the wave that doubles the primitive cell. A point with * is interpolated, which is least sure for the lowest branches, and can make a real mode imaginary.", "A negative frequency is an imaginary one.", "The values leave out spin–orbit coupling.", "The remaining notes are on the crystal's structure and ground state.", "A real form can lie above another if it is made at high pressure or temperature. DFT can also misrank two forms, as r²SCAN puts rutile above anatase, and hcp Co above bcc."], "caution": "Some of these results are doubtful; see the notes after them.", "structure": {"cell": {"a": 7.076, "c": 3.411}, "sites": [["Zr", "4g", 0.1693, 0.6693, 0], ["Ni", "4h", 0.3752, 0.8752, 0.5], ["Sn", "2b", 0, 0, 0.5]], "relaxed_in": "r²SCAN", "starting_structure": "a measured one from the Crystallography Open Database"}, "values": {"has_imaginary_modes": true, "most_imaginary_frequency_cm-1": -71, "most_imaginary_at": "Z", "highest_frequency_cm-1": 251, "optical_frequencies_at_gamma_cm-1": [102, 104, 104, 115, 117, 117, 125, 138, 142, 145, 145, 145, 158, 162, 166, 166, 171, 173, 173, 179, 179, 179, 199, 199, 203, 236, 251], "frequencies_at_zone_boundary_cm-1": {"Z": [-71, 27, 27, 88, 113, 115, 115, 119, 119, 134, 134, 142, 151, 151, 152, 152, 162, 166, 166, 176, 176, 176, 178, 192, 206, 207, 210, 210, 233, 238], "R": [-57, -57, 69, 69, 105, 105, 122, 122, 126, 126, 138, 138, 148, 148, 154, 154, 159, 159, 163, 163, 176, 176, 193, 193, 197, 197, 210, 210, 236, 236], "A": [-25, -25, 29, 29, 112, 112, 115, 115, 133, 133, 139, 139, 145, 145, 149, 149, 153, 153, 164, 164, 187, 187, 190, 190, 194, 194, 212, 212, 237, 237], "X": [67, 67, 68, 68, 105, 105, 113, 113, 121, 121, 132, 132, 138, 138, 150, 150, 161, 161, 171, 171, 174, 174, 187, 187, 191, 191, 201, 201, 244, 244], "M": [80, 80, 86, 86, 89, 89, 95, 95, 129, 129, 133, 133, 146, 146, 152, 152, 166, 166, 174, 174, 175, 175, 175, 175, 190, 190, 194, 194, 247, 247]}, "dispersion_cm-1": {"(ζ, 0, 0)": {"ζ = 0": [0, 0, 0, 102, 104, 104, 115, 117, 117, 125, 138, 142, 145, 145, 145, 158, 162, 165, 165, 171, 173, 173, 179, 179, 179, 199, 199, 203, 236, 251], "ζ = 1/4*": [35, 35, 61, 92, 93, 104, 113, 113, 123, 123, 139, 139, 141, 143, 144, 157, 162, 165, 165, 170, 174, 178, 179, 181, 185, 197, 197, 205, 239, 249], "ζ = 1/2": [67, 67, 68, 68, 105, 105, 113, 113, 121, 121, 132, 132, 138, 138, 150, 150, 161, 161, 171, 171, 174, 174, 187, 187, 191, 191, 201, 201, 244, 244]}, "(ζ, ζ, 0)": {"ζ = 0": [0, 0, 0, 102, 104, 104, 115, 117, 117, 125, 138, 142, 145, 145, 145, 158, 162, 165, 165, 171, 173, 173, 179, 179, 179, 199, 199, 203, 236, 251], "ζ = 1/4*": [45, 49, 86, 90, 92, 99, 103, 113, 116, 125, 138, 139, 139, 143, 146, 159, 161, 165, 171, 171, 172, 177, 180, 184, 186, 190, 200, 201, 241, 248], "ζ = 1/2": [80, 80, 86, 86, 89, 89, 95, 95, 129, 129, 133, 133, 146, 146, 152, 152, 166, 166, 174, 174, 175, 175, 175, 175, 190, 190, 194, 194, 247, 247]}, "(0, 0, ζ)": {"ζ = 0": [0, 0, 0, 102, 104, 104, 115, 117, 117, 125, 138, 142, 145, 145, 145, 158, 162, 165, 165, 171, 173, 173, 179, 179, 179, 199, 199, 203, 236, 251], "ζ = 1/4*": [71, 71, 89, 94, 97, 97, 99, 113, 113, 126, 136, 148, 148, 160, 160, 160, 163, 163, 165, 165, 166, 172, 190, 190, 193, 195, 195, 206, 235, 243], "ζ = 1/2": [-71, 27, 27, 88, 113, 115, 115, 119, 119, 134, 134, 142, 151, 151, 152, 152, 162, 166, 166, 176, 176, 176, 178, 192, 206, 207, 210, 210, 233, 238]}}, "density_of_states": {"bin_width_cm-1": 20, "percent_of_modes": [0, 1, 2, 5, 6, 12, 11, 17, 17, 16, 5, 4, 3], "percent_imaginary": 1.2}, "mean_frequency_cm-1": null, "zero_point_energy_meV_per_atom": null, "vibrational_entropy_J_per_K_mol_atoms": null, "isochoric_heat_capacity_J_per_K_mol_atoms": null}, "ground_state": {"method": "r²SCAN", "program": "our DFT code", "energy_above_hull_meV_per_atom": 46, "magnetic_order": "none"}, "notes_on_the_results": {"notes": ["The imaginary modes weren't calculated again with more k-points, although too few can make one where the bands are steep.", "There are imaginary modes at 3 of the 7 wavevectors that were calculated. The lowest calculated mode is 71i cm⁻¹ at Z. It has 70% of its kinetic energy on Ni and 30% on Zr. Ni moves furthest. So the crystal, as calculated, would distort at 0 K, unless zero-point motion prevents it. Heat can make such a structure stable, which harmonic phonons can't show.", "The sums over the modes don't count as values, since they need every mode to be real. With every imaginary mode, which is 1.2% of all, taken as a real one of the same size, the sums over the zone give a mean frequency of 149 cm⁻¹, a zero-point energy of 27.7 meV per atom, and at 298 K an entropy of 35.5 and a heat capacity of 23.8 J/(K·mol of atoms). The lowest gap in the spectrum runs from 212 to 233 cm⁻¹.", "The remaining notes are on the crystal's structure and ground state.", "Another structure of this formula, one from the Materials Project in space group P4_2/mnm, lies 9 meV per atom below the crystal."]}, "run_times": {"this_property": ["Our DFT code, r²SCAN single point (10 atoms, 512 k-points): 18 s on 4 vCPUs (AMD EPYC).", "Our DFT code, r²SCAN single point, 33 runs: from 18 s (10 atoms, 512 k-points) to 5.3 min (40 atoms, 128 k-points) on 16 vCPUs, summing to 56 min.", "phonopy, phonon spectrum and thermal properties from given force constants (10 atoms): 2 s on 4 vCPUs (AMD EPYC).", "phonopy, phonon density of states from given force constants (10 atoms): 2 s on 4 vCPUs (AMD EPYC).", "phonopy, phonon dispersion from given force constants (10 atoms): 2 s on 4 vCPUs (AMD EPYC).", "Together these used 15 vCPU-hours."]}}